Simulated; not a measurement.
{"formula": "BaTe6", "space_group": "P2_1/m", "property": "Bader charges", "method": {"name": "r²SCAN+rVV10, with Bader's analysis of the density", "program": "our DFT code", "known_error": "In our tests on over 100 crystals, our DFT code's and VASP's mean charges of an element differed by 0.01 e in the median, and by about 0.3 e at most, in perchlorates, where our DFT code's match a calculation with all the electrons."}, "notes": ["Sites are numbered by element in the order of the structure's list, and are given only where an element's atoms differ by 0.05 e or more.", "A Bader charge is not an oxidation state: in a salt it's usually smaller, and in an alloy it also counts how the atoms share the space.", "Our own script averages the atoms' charges, and gives any maximum of the density on a bond between two like atoms of a non-metal or metalloid to those atoms.", "Electrons between the atoms, as in an electride, count as an atom's unless the density has a maximum there.", "The values leave out spin–orbit coupling."], "values": {"mean_charges_e": {"Ba": 1.41, "Te": -0.23}, "charges_of_unlike_sites_e": {"Te1": -0.02, "Te2": -0.36, "Te3": 0.04, "Te4": -0.22, "Te5": -0.19, "Te6": -0.66}, "mean_basin_volumes_Å3": {"Ba": 29.2, "Te": 37.5}}, "structure": {"cell": {"a": 6.424, "b": 6.187, "c": 13.047, "beta": 101.02}, "sites": [["Ba", "2e", 0.1416, 0.25, 0.3735], ["Te", "2e", 0.0259, 0.25, 0.0254], ["Te", "2e", 0.1518, 0.25, 0.6832], ["Te", "2e", 0.3811, 0.25, 0.8925], ["Te", "2e", 0.6606, 0.25, 0.7015], ["Te", "2e", 0.6604, 0.25, 0.1249], ["Te", "2e", 0.6892, 0.25, 0.4898]], "relaxed_in": "r²SCAN+rVV10", "starting_structure": "a calculated one from the Open Quantum Materials Database"}, "ground_state": {"method": "r²SCAN+rVV10", "program": "our DFT code", "energy_above_hull_meV_per_atom": 111, "magnetic_order": "none"}, "run_times": {"this_property": ["Our DFT code, r²SCAN+rVV10 single point with Bader charges (14 atoms, 180 k-points): 36 s on 16 vCPUs (AMD EPYC)."]}}